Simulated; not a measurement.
{"formula": "Sc6Sn2Sb", "space_group": "P-62m", "property": "orbital make-up of the electronic states", "method": {"name": "r²SCAN, with Löwdin's projections of the states", "program": "our DFT code", "known_error": "In our tests on 61 crystals, our DFT code and VASP agreed within 0.05 eV on a centre and 1 point on a share nine times in ten, but another choice of orbitals often changes a share by 10 to 60% of itself, and typically moves a centre by 0.1 eV, or by 0.3 for an early metal's d and 0.7 for a metal's p."}, "notes": ["Our DFT code projects the states on free atoms' orbitals, made orthogonal by Löwdin's method, and our own script averages over energy, so counts and shares are approximate.", "A shell's centre is the mean energy of the middle 80% of its filled states, over all its element's atoms, and its marks are the means around their 10% and 90% points. Its count includes its share of the bonds, so a formally empty shell has one too.", "Energies are from the Fermi level, and states are counted down to −17 eV. A shell may have gaps between its marks, so its centre is a mean and needn't be a level. Weight in a distant band can pull a mark far out, and the centre too.", "Densities of states are of both spins, and are converged to about 5%, except beside narrow peaks and in dips. Those at the Fermi level are averaged over about 0.1 eV, so beside a steep edge they take in its tail.", "The rest of the states lies in shells that aren't named, such as most elements' outer s, or in no orbital, as between the atoms. Most metals' empty p shells aren't projected on, so their neighbours' counts and shares take in part of that weight.", "The d shell of Sc is wide enough to take in part of the neighbours' states, so its weight in the filled states and at the Fermi level can be too high.", "These states are calculated without spin–orbit coupling, which would split Sb 5p and Sn 5p.", "The remaining notes are on the crystal's structure and ground state.", "r²SCAN can give a metal moments that are too large, or that the real one lacks, and can choose the wrong order."], "caution": "The crystal's structure or ground state is in some doubt; see the notes after the results.", "values": {"filled_shells": {"Sc 3d": {"electrons_per_atom": 1.9, "centre_eV": -1.56, "lower_mark_eV": -4.7, "upper_mark_eV": -0.3}, "Sn 5s": {"electrons_per_atom": 1.4, "centre_eV": -7.8, "lower_mark_eV": -8.4, "upper_mark_eV": -6.0}, "Sn 5p": {"electrons_per_atom": 3.5, "centre_eV": -2.38, "lower_mark_eV": -4.0, "upper_mark_eV": -1.2}, "Sb 5s": {"electrons_per_atom": 1.5, "centre_eV": -10.53, "lower_mark_eV": -10.8, "upper_mark_eV": -9.0}, "Sb 5p": {"electrons_per_atom": 4.0, "centre_eV": -3.75, "lower_mark_eV": -4.9, "upper_mark_eV": -2.4}}, "states_at_the_fermi_level_per_eV_per_atom": 0.78, "mean_states_per_eV_per_atom_in_ranges_from_the_fermi_level": {"−1.5 to 0 eV": 0.64, "−0.3 to 0 eV": 0.59, "0 to 0.3 eV": 0.84, "0 to 1.5 eV": 0.97}, "shares_at_the_fermi_level_percent": {"Sc 3d": 81, "Sn 5p": 4, "Sb 5p": 1, "the rest": 13}, "states_at_the_fermi_level_per_eV_per_atom_of_its_element": {"Sc 3d": 0.95, "Sn 5s": 0.004, "Sn 5p": 0.16, "Sb 5s": 0.017, "Sb 5p": 0.077}}, "structure": {"cell": {"a": 7.717, "c": 4.169}, "sites": [["Sc", "3f", 0.2573, 0, 0], ["Sc", "3g", 0.5911, 0, 0.5], ["Sn", "2c", "1/3", "2/3", 0], ["Sb", "1b", 0, 0, 0.5]], "relaxed_in": "r²SCAN", "starting_structure": "a calculated one from the Alexandria database"}, "ground_state": {"method": "r²SCAN", "program": "our DFT code", "energy_above_hull_meV_per_atom": 58, "magnetic_order": "ferromagnetic", "kind_of_order_is_decided_in_this_method": false}, "notes_on_the_results": {"notes": ["Within 1.5 eV of the Fermi level the density of states, per eV and atom and averaged over about 0.1 eV, is highest (1.53) at +0.70 eV. It stays above half of that from −0.03 to +1.03 eV. Within 1.5 eV of the Fermi level it is lowest (0.49) at −0.35 eV.", "The remaining notes are on the crystal's structure and ground state.", "The magnetic order is undecided, since the lowest states are too close to rank with confidence."]}, "run_times": {"this_property": ["Our DFT code, r²SCAN single point with density of states (9 atoms, 324 k-points, 1,600-point k-mesh for the density of states, spin-polarised): 71 s on 16 vCPUs (AMD EPYC)."]}}